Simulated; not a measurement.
{"formula": "NbMn2", "space_group": "Fd-3m", "property": "orbital make-up of the electronic states", "method": {"name": "r²SCAN, with Löwdin's projections of the states", "program": "our DFT code", "known_error": "In our tests on 61 crystals, our DFT code and VASP agreed within 0.05 eV on a centre and 1 point on a share nine times in ten, but another choice of orbitals often changes a share by 10 to 60% of itself, and typically moves a centre by 0.1 eV, or by 0.3 for an early metal's d and 0.7 for a metal's p."}, "notes": ["Our DFT code projects the states on free atoms' orbitals, made orthogonal by Löwdin's method, and our own script averages over energy, so counts and shares are approximate.", "A shell's centre is the mean energy of the middle 80% of its filled states, over all its element's atoms, and its marks are the means around their 10% and 90% points. Its count includes its share of the bonds, so a formally empty shell has one too.", "Energies are from the Fermi level, and states are counted down to −12 eV, or −17 for Nb 4d. A shell may have gaps between its marks, so its centre is a mean and needn't be a level. Weight in a distant band can pull a mark far out, and the centre too.", "Densities of states are of both spins, and are converged to about 5%, except beside narrow peaks and in dips. Those at the Fermi level are averaged over about 0.1 eV, so beside a steep edge they take in its tail.", "The rest of the states lies in shells that aren't named, such as most elements' outer s, or in no orbital, as between the atoms. Most metals' empty p shells aren't projected on, so their neighbours' counts and shares take in part of that weight.", "The remaining notes are on the crystal's structure and ground state.", "r²SCAN can give a metal moments that are too large, or that the real one lacks, and can choose the wrong order."], "caution": "The crystal's structure or ground state is in some doubt; see the notes after the results.", "structure": {"origin_choice": 2, "cell": {"a": 7.064}, "sites": [["Nb", "8a", 0.125, 0.125, 0.125], ["Mn", "16d", 0.5, 0.5, 0.5]], "relaxed_in": "r²SCAN", "starting_structure": "a calculated one from the Open Quantum Materials Database"}, "values": {"filled_shells": {"Nb 4d": {"electrons_per_atom": 4.4, "centre_eV": -1.89, "lower_mark_eV": -4.3, "upper_mark_eV": -0.3}, "Mn 3d": {"electrons_per_atom": 5.7, "centre_eV": -2.87, "lower_mark_eV": -4.3, "upper_mark_eV": -0.8}}, "states_at_the_fermi_level_per_eV_per_atom": 1.12, "mean_states_per_eV_per_atom_in_ranges_from_the_fermi_level": {"−1.5 to 0 eV": 1.05, "−0.3 to 0 eV": 1.06, "0 to 0.3 eV": 1.22, "0 to 1.5 eV": 1.08}, "shares_at_the_fermi_level_percent": {"Mn 3d": 51, "Nb 4d": 39, "the rest": 11}, "states_at_the_fermi_level_per_eV_per_atom_of_its_element": {"Nb 4d": 1.3, "Mn 3d": 0.85}}, "ground_state": {"method": "r²SCAN", "program": "our DFT code", "energy_above_hull_meV_per_atom": 55, "magnetic_order": "antiferromagnetic"}, "notes_on_the_results": {"notes": ["Within 1.5 eV of the Fermi level the density of states, per eV and atom and averaged over about 0.1 eV, is highest (1.42) at +0.05 eV. Within 1.5 eV of the Fermi level it is lowest (0.75) at +0.30 eV.", "The remaining notes are on the crystal's structure and ground state.", "The crystal lies 55 meV per atom above another structure of this formula, one from the Materials Project in space group P6_3/mmc.", "In its magnetic order, a distortion shifts atoms by up to 0.05 Å, which is averaged out in the structure that is given."]}, "run_times": {"this_property": ["Our DFT code, r²SCAN single point with density of states (12 atoms, 245 k-points, 1,690-point k-mesh for the density of states, spin-polarised): 51 s on 16 vCPUs (AMD EPYC)."]}}